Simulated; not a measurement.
{"formula": "Y3Au2Zn", "space_group": "P4/mmm", "property": "plasma frequency and Fermi velocity", "method": {"name": "r²SCAN", "program": "The DFT code and BoltzTraP2 26.3.1", "known_error": "In our tests on 28 metals, its plasma frequencies missed the measured ones by 13% in the median and were mostly too high, most of all in the magnets Fe and FeSn, at 1.7 and 2.6 times the measured."}, "notes": ["BoltzTraP2 interpolated the bands from 355 irreducible k-points. The sums over the Fermi surface are at 300 K, without spin–orbit coupling. The plasma frequency is Drude's, unscreened. All electrons are taken to have one mean free path λ, which isn't calculated. Correlations that make electrons heavier are left out."], "values": {"plasma_frequency_eV": 4.39, "rms_fermi_velocity_1e5_m_per_s": 5.45, "resistivity_times_mean_free_path_1e-16_ohm_m2": 14.4, "lowest_plasma_frequency_eV": 4.13, "highest_plasma_frequency_eV": 4.51, "resistivity_times_mean_free_path_along_best_axis_1e-16_ohm_m2": 13.6, "resistivity_times_mean_free_path_along_worst_axis_1e-16_ohm_m2": 16.4}, "structure": {"cell": {"a": 3.588, "c": 10.663}, "sites": [["Y", "1a", 0, 0, 0], ["Y", "2g", 0, 0, 0.3346], ["Au", "2h", 0.5, 0.5, 0.1719], ["Zn", "1d", 0.5, 0.5, 0.5]], "relaxed_in": "r²SCAN", "starting_structure": "a calculated one from the Alexandria database"}, "ground_state": {"method": "r²SCAN", "program": "dft", "energy_above_hull_meV_per_atom": 23, "magnetic_order": "none"}, "notes_on_the_results": {"notes": ["The plasma frequency is 4.51 eV in the ab plane and 4.13 along c, with a root mean square of 4.39. On their own k-mesh, these sums have 0.57 states per eV and atom at the Fermi level.", "The resistivity times λ is 13.6 × 10⁻¹⁶ Ω m² in the ab plane and 16.4 along c, with a harmonic mean of 14.4."]}, "run_times": {"this_property": ["r²SCAN single point with band energies, 2 runs (6 atoms, 324 k-points): 10 s (bands at 60 k-points) and 12 s (bands at 164 k-points) on 4 vCPUs (AMD EPYC).", "r²SCAN single point with band energies, 3 runs (6 atoms, 324 k-points): from 7 s (bands at 355 k-points) to 9 s (bands at 320 k-points) on 16 vCPUs (AMD EPYC), summing to 25 s.", "BoltzTraP2, band interpolation and Boltzmann transport, 3 runs (6 atoms, 6 bands): from 7 s (164 irreducible k-points) to 8 s (60 irreducible k-points) on 4 vCPUs (AMD EPYC), summing to 22 s.", "Together these used 9.6 vCPU-minutes."]}}